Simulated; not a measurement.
{"title": "On fluorinated rutile SnO₂(110), with 9.3 F per nm², one Sn atom takes 1 NH₃", "sort": "ligand addition", "process": "A model of a step in thermal atomic layer etching. Materials and reagents are varied systematically, so this pair needn't be a known or workable etch.", "surface": "fluorinated rutile SnO₂(110), with 9.3 F per nm². The reacting atom is one of the top Sn atoms, chosen for its bonds to F. It starts with 5 O and 1 F as neighbours, of which 1 F is terminal.", "notation": "Each energy is that of its equation's right side less the left, so it's negative where energy is released. What isn't in square brackets is a gas.", "series": [{"series": "On fluorides and fluorinated surfaces, a metal atom takes 1 NH₃", "what_changes": "the surface", "here": "fluorinated rutile SnO₂(110), with 9.3 F per nm²"}, {"series": "On fluorinated rutile SnO₂(110), with 9.3 F per nm², one Sn atom takes 1 of a neutral base", "what_changes": "the ligand", "here": "NH₃"}, {"series": "On fluorinated rutile SnO₂(110), with 9.3 F per nm², one Sn atom takes one NH₃ after another", "what_changes": "their number", "here": 1}], "method": {"slab": "The slab was cut from the bulk crystal, with 4 trilayers, of which the lowest 2 are held. Some of the top layer's O were each exchanged for two F, at places that were sought with the learned potential PET-MAD and ranked in r²SCAN+rVV10. Its back has the same ending, which is held too. For this record DFT relaxed all but the 78 held atoms of the slab's 156 (Sn₄₈O₈₄F₂₄), in a periodic cell of 11.71 by 11.71 Å at 70° (1.29 nm²) that is 35 Å high.", "dft": "Plane-wave PAW DFT in our DFT code, with a cutoff of 570 eV (around which the plane waves fade out), the Γ point alone, Gaussian smearing of 0.02 eV and a dipole correction. Each gas is one molecule in a box, at the same cutoff. Structures were converged on r²SCAN+rVV10's own forces, to 0.03 eV/Å unless a doubt says otherwise, by our optimiser, in which a learned potential only chooses the next point. Each energy is then a single point with a search for lower electronic states, magnetic ones included. The values in HSE06-D3(BJ), rev-vdW-DF2, RPBE and ωB97M-V are such single points on r²SCAN+rVV10's structures, and not those methods' own minima or saddles. RPBE has no dispersion term, so can put a state that dispersion binds, as it does a large adsorbed molecule, far too high.", "search": "Each changed surface was searched with the potential PET-MAD-S 1.6, learned from r²SCAN without spin, with D3(BJ) added, in 192 to 768 relaxations from random starts, short hot dynamics, ligands placed anew and hops of anions. Only forms in which every ligand is whole and bonded to the reacting atom, and no other metal atom has moved by over 1.6 Å, were counted. Those counts include a deeper search, from new starts and with more moves of anions, for the surface without its Sn atom and 4 F. The vacancy was also searched without the limit on moves, which gained 0.1 eV at most. Molecules' shapes and spins were searched with the learned potential OrbMol-v2. DFT relaxed the lowest one or few of each, and its own lowest is given. A lower form may exist."}, "known_errors": ["This sort of step hasn't been checked against measurements on surfaces.", "A search with twice the effort and another seed led DFT to a form of one of the changed surfaces over 0.1 eV lower in 11 of 46 repeated cases (by up to 1.33 eV). Those repeats were made without any deeper search. On halides, slabs with 1.5 to 2.1 times the atoms changed 12 cases' energies by 0.076 eV on average (2.1% of their mean size), and by at most 0.22. VASP, on the same structures and where it found the same total moments, changed 26 cases' energies by 0.035 eV on average (1.3% of their mean size), and by at most 0.18. A finer k-mesh changed 24 cases' energies by 0.007 eV on average (0.2% of their mean size), and by at most 0.08.", "With two or more ligands on the atom, one search alone can miss a far lower form. ", "Molecules and crystals passed our check of the changes between like cases, against measured or tabulated enthalpies, which include the vibrations that these energies lack. r²SCAN+rVV10's mean errors, with their shares of the enthalpies' mean size, were 0.17 eV (5%) for 19 sublimations of halides, 0.10 eV (9%) for 13 gaseous dimers and adducts, 0.31 eV (33%) for 9 gas reactions that each exchange two to four F for Cl (half of it from InF₃ alone) and 0.33 eV (35%) for 4 reactions that form gaseous acetylacetonates. In the first two groups its values mostly lie above the enthalpies. On r²SCAN+rVV10's structures the four shares were 4, 8, 50 and 52% in HSE06-D3(BJ); 11, 10, 39 and 46% in rev-vdW-DF2; 43, 42, 41 and 53% in RPBE; 4, 5, 35 and 24% in ωB97M-V.", "Energies are electronic ones, extrapolated to no smearing, with no zero-point, thermal or entropy terms and no spin–orbit coupling. They hold for this slab and coverage, and the slab's size wasn't varied for this case.", "These are differences between minima. No barrier was calculated, nor any decomposition of the ligands, and each gas is the one written molecule, though some would condense or form larger ones."], "doubts": ["Binding on this face changes with the number of layers. On the bare slab, split water is bound about 0.1 eV (6%) more weakly than with five or six."], "values": [{"quantity": "energy to take up the last ligand", "definition": "[the starting surface] + NH₃ → [the surface with 1 NH₃ on its Sn atom]", "eV": {"r²SCAN+rVV10": -1.06, "HSE06-D3(BJ)": -0.99, "rev-vdW-DF2": -0.92, "RPBE": -0.23, "ωB97M-V": -1.03}, "agreement": "The 4 methods with dispersion agree on the sign, and span 0.14 eV, or 13% of r²SCAN+rVV10's value. RPBE, without dispersion, has the same sign as r²SCAN+rVV10."}, {"quantity": "energy for the atom to leave with its ligands", "definition": "[the surface with 1 NH₃ on its Sn atom] → [the surface without its Sn atom and 4 F] + SnF₄(NH₃)", "eV": {"r²SCAN+rVV10": 5.64, "HSE06-D3(BJ)": 5.45, "rev-vdW-DF2": 4.4, "RPBE": 1.97, "ωB97M-V": 5.72}, "agreement": "The 4 methods with dispersion agree on the sign, and span 1.32 eV, or 23% of r²SCAN+rVV10's value. RPBE, without dispersion, has the same sign as r²SCAN+rVV10."}, {"quantity": "energy for the atom to leave as its plain halide", "definition": "[the starting surface] → [the surface without its Sn atom and 4 F] + SnF₄", "eV": {"r²SCAN+rVV10": 5.96, "HSE06-D3(BJ)": 5.73, "rev-vdW-DF2": 4.69, "RPBE": 2.67, "ωB97M-V": 5.98}, "agreement": "The 4 methods with dispersion agree on the sign, and span 1.29 eV, or 22% of r²SCAN+rVV10's value. RPBE, without dispersion, has the same sign as r²SCAN+rVV10."}, {"quantity": "energy of the whole removal from this site", "definition": "[the starting surface] + NH₃ → [the surface without its Sn atom and 4 F] + SnF₄(NH₃)", "eV": {"r²SCAN+rVV10": 4.58, "HSE06-D3(BJ)": 4.46, "rev-vdW-DF2": 3.48, "RPBE": 1.74, "ωB97M-V": 4.7}, "agreement": "The 4 methods with dispersion agree on the sign, and span 1.22 eV, or 27% of r²SCAN+rVV10's value. RPBE, without dispersion, has the same sign as r²SCAN+rVV10."}], "notes": ["In the search for the surface with 1 NH₃ on its Sn atom, the learned potential met a form 0.14 eV below its own lowest, in which a ligand was no longer bonded to the reacting atom, and which DFT didn't calculate. That form was passed over, so the state may be metastable.", "With 1 NH₃, 1 of the surface's own F has gone to a new site, and that state's energy includes this, on which the methods can differ much."], "states": {"about": "All of these are r²SCAN+rVV10's, unless a key names another method. An atom's number is its place in the cell, and a bonded neighbour is any atom within about 1.3 times the sum of the covalent radii. A slab's gap and edges are those of the whole thin slab at its k-points, surface states and underside included, so they aren't the material's own. Where a molecule has no bound empty level, its LUMO is a state of its box. The dipole is the whole cell's, and is positive where its positive end is on top. Numbers differ from state to state. Positions are those of the reacting atom, its ligands and their bonded neighbours, or of the atoms around a vacancy, with the vacuum along +z.", "each": [{"state": "the starting surface", "formula": "Sn₄₈O₈₄F₂₄", "bonded_neighbours_Å": {"Sn139": "F151 1.90, O109 2.09, O123 2.09, O131 2.09, O127 2.09, O121 2.09"}, "bonds_that_tie_it_to_the_surface_Å": {"Sn139": [2.09, 2.09, 2.09, 2.09, 2.09]}, "bader_charges_e": {"Sn139": 2.65}, "gap_eV": {"r²SCAN+rVV10": 2.17, "HSE06-D3(BJ)": 3.29}, "band_edges_from_the_vacuum_eV": {"r²SCAN+rVV10": {"highest_filled": -9.93, "lowest_empty": -7.76}, "HSE06-D3(BJ)": {"highest_filled": -10.93, "lowest_empty": -7.64}}, "dipole_e_Å": -0.01, "positions_Å": "O109 7.16 0.92 16.07; O121 9.24 0.74 18.04; O123 6.62 -1.09 18.04; O127 5.08 1.10 18.04; O131 7.70 2.94 18.04; Sn139 7.16 0.92 18.15; F151 7.16 0.92 20.05"}, {"state": "the surface with 1 NH₃ on its Sn atom", "formula": "Sn₄₈NH₃O₈₄F₂₄", "other_starts_relaxed_by_dft_lie_higher_by_eV": [0.0, 0.29], "bonded_neighbours_Å": {"Sn139": "O109 2.05, O127 2.05, O121 2.07, O123 2.08, O131 2.08, N157 2.17"}, "bonds_that_tie_it_to_the_surface_Å": {"Sn139": [2.05, 2.05, 2.07, 2.08, 2.08]}, "ligands'_bonds_to_metal_atoms_Å": ["NH₃: N157–Sn139 2.17"], "rise_from_its_starting_place_Å": -0.09, "bader_charges_e": {"Sn139": 2.57, "N157": -1.21, "sum over the ligands": 0.23}, "gap_eV": {"r²SCAN+rVV10": 2.18, "HSE06-D3(BJ)": 3.3}, "band_edges_from_the_vacuum_eV": {"r²SCAN+rVV10": {"highest_filled": -9.12, "lowest_empty": -6.94}, "HSE06-D3(BJ)": {"highest_filled": -10.1, "lowest_empty": -6.8}}, "dipole_e_Å": 0.58, "positions_Å": "O109 7.20 0.89 16.02; O121 9.21 0.74 18.09; O123 6.65 -1.10 18.07; O127 5.11 1.06 17.86; O131 7.67 2.94 18.01; Sn139 7.14 0.93 18.06; N157 6.99 1.09 20.22; H158 6.08 1.55 20.41; H159 7.77 1.64 20.58; H160 6.96 0.18 20.68"}, {"state": "NH₃", "formula": "NH₃", "bader_charges_e": {"N1": -1.05}}, {"state": "the surface without its Sn atom and 4 F", "formula": "Sn₄₇O₈₄F₂₀", "other_starts_relaxed_by_dft_lie_higher_by_eV": [0.21, 0.46], "bonded_neighbours_Å": {"O109": "Sn85 1.97, Sn90 1.98", "O121": "Sn135 1.94, Sn143 1.95", "O131": "Sn136 1.94, Sn143 1.95", "O123": "Sn139 1.95, Sn133 1.95", "O127": "Sn139 1.95, Sn134 1.95", "Sn139": "O123 1.95, O127 1.95, O110 2.01, O126 2.16, O129 2.16", "Sn143": "O131 1.95, O121 1.95, O111 2.01, O122 2.11, O132 2.11", "Sn133": "O123 1.95, O128 2.04, O117 2.05, O115 2.06, F144 2.09, F149 2.15"}, "gap_eV": {"r²SCAN+rVV10": 1.68, "HSE06-D3(BJ)": 2.74}, "dipole_e_Å": 1.01, "positions_Å": "O109 7.17 0.92 16.01; O121 9.44 0.78 18.42; O123 6.51 -1.29 18.44; O127 4.86 1.07 18.44; O131 7.81 3.11 18.42; Sn133 7.75 -2.73 18.02; Sn139 4.66 -0.83 18.03; Sn143 9.67 2.67 18.02"}, {"state": "SnF₄(NH₃)", "formula": "SnNH₃F₄", "bonded_neighbours_Å": {"Sn1": "F4 1.90, F5 1.91, F3 1.91, F2 1.91, N6 2.26"}, "bader_charges_e": {"Sn1": 2.7, "F2": -0.72, "F3": -0.72, "F4": -0.71, "F5": -0.72, "N6": -1.12}, "homo_lumo_gap_eV": {"r²SCAN+rVV10": 6.52, "HSE06-D3(BJ)": 7.8}, "positions_Å": "Sn1 7.46 8.25 7.57; F2 7.79 6.50 8.26; F3 6.46 9.48 8.64; F4 6.09 7.80 6.34; F5 8.72 8.97 6.31; N6 9.10 8.79 9.03; H7 9.38 7.97 9.55; H8 8.76 9.50 9.68; H9 9.90 9.16 8.53"}, {"state": "SnF₄", "formula": "SnF₄", "bonded_neighbours_Å": {"Sn1": "F5 1.88, F4 1.88, F2 1.88, F3 1.88"}, "bader_charges_e": {"Sn1": 2.72, "F5": -0.68}}]}, "run_times": ["r²SCAN+rVV10 relaxation in our DFT code, with the learned potential PET-MAD choosing the steps, 9 runs (151 to 160 atoms): 72 to 301 s each on 16 vCPUs (AMD EPYC, Intel Xeon).", "r²SCAN+rVV10 single point in our DFT code, with a search for lower electronic states, 9 runs (151 to 160 atoms): 98 to 232 s each on 16 vCPUs (AMD EPYC, AMD EPYC 9755, Intel Xeon 6975P-C).", "search for low forms with the learned potential PET-MAD and D3(BJ), 5 runs (151 to 160 atoms): 2,214 to 5,797 s each on 16 vCPUs (AMD EPYC, Intel Xeon).", "search for low forms with the learned potential PET-MAD and D3(BJ) (156 atoms): 2,001 s on 32 vCPUs (Intel Xeon).", "rev-vdW-DF2 single point in our DFT code, with a search for lower electronic states, 4 runs (151 to 160 atoms): 67 to 197 s each on 16 vCPUs (AMD EPYC, Intel Xeon).", "RPBE single point in our DFT code, with a search for lower electronic states, 4 runs (151 to 160 atoms): 55 to 121 s each on 16 vCPUs (AMD EPYC, Intel Xeon).", "HSE06-D3(BJ) single point in our DFT code, with a search for lower electronic states (156 atoms): 15 s on one H200.", "ωB97M-V single point in our DFT code, with a search for lower electronic states (156 atoms): 35 s on one H200.", "HSE06-D3(BJ) single point in our DFT code, with a search for lower electronic states, 3 runs (151 to 160 atoms): 732 to 964 s each on 16 vCPUs (AMD EPYC, AMD EPYC 9755, Intel Xeon).", "ωB97M-V single point in our DFT code, with a search for lower electronic states, 3 runs (151 to 160 atoms): 1,204 to 2,085 s each on 16 vCPUs (AMD EPYC, AMD EPYC 9755, Intel Xeon).", "search for a molecule's low forms with the learned potential OrbMol-v2, 3 runs (5 to 9 atoms): 13 to 24 s each on 8 vCPUs (AMD EPYC).", "r²SCAN+rVV10 relaxation of a molecule in our DFT code, with the learned potential OrbMol-v2 choosing the steps, 3 runs (4 to 9 atoms): 15 to 27 s each on 16 vCPUs (AMD EPYC).", "r²SCAN+rVV10 single point of a molecule in our DFT code, with a search for lower electronic states, 3 runs (4 to 9 atoms): 35 to 97 s each on 8 vCPUs (AMD EPYC, Intel Xeon).", "rev-vdW-DF2 single point of a molecule in our DFT code, with a search for lower electronic states, 3 runs (4 to 9 atoms): 20 to 78 s each on 8 vCPUs (AMD EPYC, Intel Xeon).", "RPBE single point of a molecule in our DFT code, with a search for lower electronic states, 3 runs (4 to 9 atoms): 10 to 50 s each on 8 vCPUs (AMD EPYC, Intel Xeon).", "HSE06-D3(BJ) single point of a molecule in our DFT code, with a search for lower electronic states (4 atoms): 23 s on 8 vCPUs (AMD EPYC).", "ωB97M-V single point of a molecule in our DFT code, with a search for lower electronic states (4 atoms): 68 s on 8 vCPUs (AMD EPYC).", "HSE06-D3(BJ) single point of a molecule in our DFT code, with a search for lower electronic states (9 atoms): 11 s on one H100.", "ωB97M-V single point of a molecule in our DFT code, with a search for lower electronic states (9 atoms): 17 s on one H100.", "HSE06-D3(BJ) single point of a molecule in our DFT code, with a search for lower electronic states (5 atoms): 10 s on one H200.", "ωB97M-V single point of a molecule in our DFT code, with a search for lower electronic states (5 atoms): 13 s on one H200."]}